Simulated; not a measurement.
{"formula": "Pt3Zn3Ga", "space_group": "R-3m", "property": "optical response and colour of a metal", "method": {"name": "r²SCAN", "program": "dft", "known_error": "In our tests on 21 metals, its reflectance near 633 nm missed the measured one by 4 percentage points in the median, but by 19 to 28 in copper, TiN and AuAl₂, and in an earlier test by 38 in VN."}, "notes": ["The spectrum is that of independent particles, without local fields or spin–orbit coupling. The free electrons' damping isn't calculated, but taken as 0.1 eV. The transitions between bands are smeared by 0.1 eV, and their lifetimes, which would smooth peaks and dips, are left out.", "A reflectance is a flat surface's at normal incidence, and the colour is that of its mirror reflection in daylight. They and ε are means over polarisations. The film is free-standing and has that mean ε, and the sunlight is AM1.5G. The sphere is far smaller than the wavelength, and a value for a range is a mean over photon energy.", "The lowest plasmon is taken as the first energy at which ε₁ rises through zero with an ε₂ under 2, or under 5 if that zero is sharp. The strongest peak of energy loss can lie far higher. Over 8 eV ε₁ often grazes zero, so the plasmon can be many eV wide, and another zero could have counted. Its energy hasn't been tested against measurement."], "structure": {"cell": {"a": 8.491, "c": 5.261}, "sites": [["Pt", "9d", 0.5, 0, 0.5], ["Zn", "9e", 0.5, 0, 0], ["Ga", "3a", 0, 0, 0]], "relaxed_in": "r²SCAN", "starting_structure": "a calculated one from the Alexandria database"}, "values": {"unscreened_plasma_energy_of_free_electrons_eV": 4.9, "least_unscreened_plasma_energy_over_polarisations_eV": 4.79, "polarisation_of_plasmon_and_onset": "none, as they are those of the mean ε", "lowest_plasmon_eV": 13.14, "interband_onset_eV": null, "reflectance_percent": {"450 nm": 45, "550 nm": 59, "633 nm": 70, "650 nm": 71}, "permittivity_at_633_nm": {"ε1": -12, "ε2": 11}, "interband_ε2": {"0.5 eV": 118, "0.75 eV": 98, "1 eV": 41, "1.25 eV": 21, "1.5 eV": 17, "2 eV": 11, "3 eV": 9.1, "5 eV": 5.4}, "plasmonic_quality_−ε1/ε2_at_633_nm": 1.0, "colour_CIELAB": {"L*": 82, "a*": 4, "b*": 14, "C*": 15}, "sunlight_absorbed_by_an_opaque_piece_percent": 31, "daylight_through_a_10_nm_film_percent": 39, "width_of_hyperbolic_range_eV": 0.0, "absorption_of_a_small_sphere_in_water_um2_per_um3": {"400 to 700 nm": 25, "700 to 1350 nm": 3.8}, "mean_interband_ε2_from_800_to_2500_nm": 56}, "ground_state": {"method": "r²SCAN", "program": "dft", "energy_above_hull_meV_per_atom": 80, "magnetic_order": "none"}, "notes_on_the_results": {"notes": ["The free electrons' plasma energy is 4.90 eV (4.8 across c and 5.1 along c). The mean ε₁ first rises through zero at 4.39 eV, but with an ε₂ of 5.7 that is too damped to count as a plasmon. The lowest zero that is sharp, or has little loss, is the plasmon at 13.14 eV.", "Up to 8 eV, the mean ε₂ of the transitions between bands has a local peak of 6.8 at 6.3 eV. It is already over 1 at 0.3 eV, the lowest energy that is looked at, so no onset is given. A clear window, in which it stays under 1 just above the plasmon, is looked for only where the plasmon lies under 5 eV.", "At 633 nm, depending on the polarisation, it reflects 71% across c and 68% along c, a contrast of 3 points.", "Between 0.5 and 5 eV, a small sphere of it in water absorbs with its most prominent peak at 4.06 eV, where its cross-section for each volume is 63 μm² per μm³ and ε is −1.1 + 5.7i for the polarisation that absorbs most. The sphere's plasmon needs ε₁ near −3.5 and a small ε₂.", "From 6.38 eV to 6.95 eV, ε₁ is negative for one polarisation and positive for another, and that is the widest of several such stretches. But to count as hyperbolic it has to be larger in size than ε₂ in both, and no such range is 0.05 eV wide. Within that stretch it comes nearest at 6.70 eV, where ε is −0.57 + 6.3i across c and 0.51 + 5.8i along c."]}, "run_times": {"this_property": ["r²SCAN single point with independent-particle optics (7 atoms, 500 k-points, 103 bands, k·p interpolation between the k-points): 81 s on 4 vCPUs (AMD EPYC)."]}}